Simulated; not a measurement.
{"formula": "CsLi2OsCl8", "space_group": "P-1", "property": "effective masses", "method": {"name": "r²SCAN+rVV10 without spin–orbit coupling or phonons, as the bare bands' conductivity masses, averaged over each edge's carriers at 300 K", "program": "The DFT code and BoltzTraP2 26.3.1"}, "notes": ["A carrier's mass is the harmonic mean over directions.", "The distance to the next band is the least at one k-point, among the states within 0.1 eV of the edge.", "Spin–orbit coupling on its heavy atoms can change the masses markedly.", "The moments are held in their order, which a real crystal may have lost at 300 K. Another order, even of nearly the same energy, can halve or double a heavy mass.", "Values are capped at 50 mₑ. A heavier mass is only rough, and the interpolation's noise can make it far too light.", "The remaining notes are on the crystal's structure and ground state.", "Without a U, the gap in r²SCAN+rVV10 of a compound with moments on an open d shell can be several times too narrow.", "With spin–orbit coupling a gap in r²SCAN+rVV10 is usually too narrow, so it needn't be nearer the real one than the gap without.", "The magnetic orders were compared without spin–orbit coupling, which is strong on Os, and can change which is lowest.", "r²SCAN+rVV10 can choose the wrong magnetic order, or give one to a crystal that really has none."], "caution": "Some of these results are doubtful; see the notes after them.", "values": {"electron_mass_mₑ": 37, "electron_masses_by_direction_mₑ": {"at 2° from c": 14, "at 11° from [1−10]": "over 50", "at 16° from [110]": "over 50"}, "electron_density_of_states_mass_mₑ": 13, "effective_density_of_conduction_states_at_300_K_per_cm3": 1.1e+21, "distance_to_the_next_conduction_band_of_its_spin_eV": 0.1, "hole_mass_mₑ": 14, "hole_masses_by_direction_mₑ": {"at 2° from b": 5.6, "at 20° from [10−1]": 47, "at 16° from [101]": "over 50"}, "hole_density_of_states_mass_mₑ": 14, "effective_density_of_valence_states_at_300_K_per_cm3": 1.4e+21, "distance_to_the_next_valence_band_of_its_spin_eV": 0.01}, "structure": {"cell": {"a": 6.18, "b": 6.476, "c": 7.909, "alpha": 75.5, "beta": 85.01, "gamma": 84.12}, "sites": [["Cs", "1a", 0, 0, 0], ["Li", "2i", 0.4679, 0.4731, 0.8326], ["Os", "1g", 0, 0.5, 0.5], ["Cl", "2i", 0.0771, 0.5415, 0.7717], ["Cl", "2i", 0.2105, 0.1825, 0.5447], ["Cl", "2i", 0.2978, 0.6868, 0.3728], ["Cl", "2i", 0.4685, 0.2237, 0.0958]], "relaxed_in": "r²SCAN+rVV10", "starting_structure": "a calculated one from the Alexandria database"}, "ground_state": {"method": "r²SCAN+rVV10", "program": "dft", "energy_above_hull_meV_per_atom": 81, "magnetic_order": "antiferromagnetic"}, "notes_on_the_results": {"notes": ["Electrons: 13.9 mₑ at 2° from c, 170 at 11° from [1−10] and 290 at 16° from [110], with a harmonic mean of 37.0. Their density-of-states mass, with all bands and valleys, is 12.7 mₑ. At the edge's own wavevector, the next band of its spin lies 0.20 eV higher. Among the states within 0.1 eV of the edge, that vertical distance falls to about 0.10 eV.", "Holes: 5.61 mₑ at 2° from b, 46.9 at 20° from [10−1] and 78 at 16° from [101], with a harmonic mean of 14.1. Their density-of-states mass, with all bands and valleys, is 14.4 mₑ. At the edge's own wavevector, the next band of its spin lies 0.17 eV lower. Among the states within 0.1 eV of the edge, that vertical distance falls to about 0.01 eV.", "The gap of these bands, 0.90 eV, is well under HSE06's, 1.66, so their edges may be other states than the real ones, or have other shapes.", "The magnetic cell is twice as large as the crystal's primitive cell. That folds the bands, so the next band can be the same one, brought from another wavevector."], "on_the_method": {"known_error": "We have no test on magnets or on bands as narrow as its electrons' and holes', whose masses depend strongly on the functional, and whose real carriers often hop as small polarons."}}, "run_times": {"this_property": ["r²SCAN+rVV10 single point with band energies, 5 runs (24 atoms, 72 k-points, spin-polarised): from 22 s (bands at 50 k-points) to 69 s (bands at 320 k-points) on 16 vCPUs, summing to 3.7 min.", "BoltzTraP2, band interpolation and Boltzmann transport (24 atoms, 24 bands, 313 irreducible k-points): 6 s on 4 vCPUs (AMD EPYC).", "Together these used 60 vCPU-minutes."]}}